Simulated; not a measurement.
{"formula": "Zr4VN4", "space_group": "I4/m", "property": "magnetic moments under pressure", "method": {"name": "r²SCAN, from cells of slightly less and more volume with the shape and atoms relaxed, at 0 K", "program": "dft", "known_error": "In our tests of r²SCAN on three strongly magnetic metals, the net moment's fall with pressure was within 12% of the measured one in two of them, but three times too small in YFe₂, and in 29 crystals whose d ln m/d ln V was 1 or more, another meta-GGA found no magnetic order in half, and typically differed by a factor of two in the rest."}, "notes": ["The remaining notes are on the crystal's structure and ground state.", "r²SCAN can give a metal moments that are too large, or that the real one lacks, and can choose the wrong order."], "caution": "The crystal's structure or ground state is in some doubt; see the notes after the results.", "values": {"log_moment_slope_with_log_volume": 3.1, "hydrostatic_bulk_modulus_GPa": 199}, "structure": {"cell": {"a": 7.047, "c": 4.612}, "sites": [["Zr", "8h", 0.1959, 0.394, 0], ["V", "2a", 0, 0, 0], ["N", "8h", 0.0973, 0.705, 0]], "relaxed_in": "r²SCAN", "starting_structure": "a guess, made by putting other elements into a known structure and scaling its cell"}, "ground_state": {"method": "r²SCAN", "program": "dft", "energy_above_hull_meV_per_atom": 100, "magnetic_order": "antiferromagnetic", "kind_of_order_is_decided_in_this_method": false}, "notes_on_the_results": {"notes": ["With 2% less and more volume (steps of 0.02 in ln V), and the shape and atoms relaxed, in the same magnetic order, the pressure changes by +4.14 and −3.81 GPa, which is a bulk modulus of 199 GPa. Each 1% of volume changes a by 0.35% and c by 0.30%.", "The integral of the spin density's size, which is 0.24 μB per atom, changes by −6.49% when squeezed and by +5.92% when stretched, so d ln m/d ln V is 3.10.", "The remaining notes are on the crystal's structure and ground state.", "The magnetic order is undecided, since the lowest states are too close to rank with confidence.", "The ground state's bands, in r²SCAN, touch or overlap only slightly, and that functional can close a real gap."]}, "run_times": {"this_property": ["r²SCAN relaxation in a fixed cell, 5 runs (36 atoms, 200 k-points, spin-polarised): from 41 s (1 step) to 2.5 min (3 steps) on 16 vCPUs, summing to 6.7 min."]}}